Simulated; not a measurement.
{"formula": "Co7Ge4", "space_group": "P-6m2", "property": "surface energy and work function", "of": {"face": "(1 0 -1 0)", "terminations": ["half a plane of CoGe2, with Co2Ge2 at 1.12 Å beneath it as cut", "half a plane of CoGe2, with 4 Co at 1.16 Å beneath it as cut"]}, "method": {"name": "r²SCAN on a slab", "program": "dft"}, "notes": ["The cut leaves half of one plane on each side, and a face that ends in a whole plane can have very different values.", "The cut breaks 36.6 Co–Ge (2.28 to 2.70 Å) and 17.7 Co–Co (2.57 to 2.66 Å) bonds per nm², for the two new faces together.", "The slab's two sides differ, so its energy and stress are their means, and any pair of numbers is in the order of the terminations.", "The slab is bare and stoichiometric. A learned potential (PET-OMat) chose its cut and starting positions, from which r²SCAN relaxed it, with its middle held.", "The remaining notes are on the crystal's structure and ground state.", "r²SCAN puts the magnetic metals Cr, Fe and Co too low in energy beside many of their compounds, so one that has been made can seem unstable, most of all where that element is among its competing phases.", "r²SCAN can give a metal moments that are too large, or that the real one lacks, and can choose the wrong order."], "caution": "Some of these results are doubtful; see the notes after them.", "values": {"mean_surface_energy_J_per_m2": null, "work_function_eV": null}, "structure": {"cell": {"a": 3.963, "c": 9.906}, "sites": [["Co", "1a", 0, 0, 0], ["Co", "2h", "1/3", "2/3", 0.1284], ["Co", "2h", "1/3", "2/3", 0.3818], ["Co", "2i", "2/3", "1/3", 0.2651], ["Ge", "1e", "2/3", "1/3", 0], ["Ge", "1f", "2/3", "1/3", 0.5], ["Ge", "2g", 0, 0, 0.242]], "relaxed_in": "r²SCAN", "starting_structure": "a calculated one from the Alexandria database", "slab": {"atoms": 88, "thickness_A": 13.6, "surface_cell": {"a": 7.99, "b": 10.68, "gamma": 68.0}}}, "ground_state": {"method": "r²SCAN", "program": "dft", "energy_above_hull_meV_per_atom": 115, "magnetic_order": "antiferromagnetic", "kind_of_order_is_decided_in_this_method": false}, "notes_on_the_results": {"notes": ["The slab, or the cell that it's set against, may not have kept the crystal's state of spins and orbitals. So its figures are unreliable, and none is given as a value.", "The remaining notes are on the crystal's structure and ground state.", "The magnetic order is undecided, since the lowest states are too close to rank with confidence.", "In its magnetic order, a distortion strains the crystal by up to 0.8% and shifts atoms by up to 0.03 Å, which is averaged out in the structure that is given."], "on_the_method": {"known_error": "None applies, since it gives no value."}}, "run_times": {"this_property": ["The learned potential PET-OMat, first guess at the structure, which DFT may not use (22 atoms): 9 s on 4 vCPUs (Intel Xeon).", "The learned potential PET-OMat, screening and relaxations of candidate slabs, 4 runs (at most 96 atoms): from 80 s (1 face) to 7.4 min (8 faces) on 16 vCPUs (AMD EPYC), summing to 15 min.", "r²SCAN relaxation in a fixed cell, 6 runs (spin-polarised, cell with vacuum): from 4.4 min (44 atoms, 60 k-points, 5 steps) to 77 min (88 atoms, 20 k-points, 21 steps) on 16 vCPUs, summing to 3.4 h.", "r²SCAN single point, 11 runs (spin-polarised): from 2.2 min (22 atoms, 840 k-points) to 28 min (88 atoms, 42 k-points, cell with vacuum) on 16 vCPUs, summing to 1.9 h.", "Together these used 89 vCPU-hours.", "These runs were for 6 cuts of its faces together."]}}